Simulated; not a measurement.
{"formula": "Th2Ta6O19", "space_group": "P6_3/mcm", "property": "effective masses", "method": {"name": "r²SCAN without spin–orbit coupling or phonons, as the bare bands' conductivity masses, averaged over each edge's carriers at 300 K", "program": "The DFT code and BoltzTraP2 26.3.1"}, "notes": ["A carrier's mass is the harmonic mean over directions.", "The distance to the next band is the least at one k-point, among the states within 0.1 eV of the edge.", "In reality an actinide's 5f bands are much changed by spin–orbit coupling and by correlation, which are left out, so the figures for any edge that is made of them are only a rough guide.", "Coordinates of k are in the reciprocal axes of the conventional cell.", "The remaining notes are on the crystal's structure and ground state.", "In a wide-gap oxide of Ti, V, Nb, Ta, Mo or W, the gap in r²SCAN is typically 0 to 15% below the measured edge of absorption, by our tests."], "caution": "Some of these results are doubtful; see the notes after them.", "values": {"electron_mass_mₑ": 2.2, "electron_masses_by_direction_mₑ": {"in the ab plane": 2.6, "along c": 1.7}, "electron_density_of_states_mass_mₑ": 3.5, "effective_density_of_conduction_states_at_300_K_per_cm3": 1.7e+20, "conduction_bottom_at": "K", "distance_to_the_next_conduction_band_eV": 0.0, "hole_mass_mₑ": 4.5, "hole_masses_by_direction_mₑ": {"in the ab plane": 3.2, "along c": 24}, "hole_density_of_states_mass_mₑ": 10, "effective_density_of_valence_states_at_300_K_per_cm3": 8.4e+20, "valence_top_at": "near k = (0.11, 0.08, 0)", "distance_to_the_next_valence_band_eV": 0.0}, "structure": {"cell": {"a": 6.378, "c": 20.058}, "sites": [["Th", "4d", "1/3", "2/3", 0], ["Ta", "12k", 0.3479, 0, 0.1567], ["O", "6g", 0.4068, 0, 0.25], ["O", "8h", "1/3", "2/3", 0.1458], ["O", "12k", 0.2376, 0, 0.6572], ["O", "12k", 0.3787, 0, 0.0577]], "relaxed_in": "r²SCAN", "starting_structure": "a calculated one from the Materials Project"}, "ground_state": {"method": "r²SCAN", "program": "dft", "energy_above_hull_meV_per_atom": 33, "magnetic_order": "none"}, "notes_on_the_results": {"on_the_method": {"known_error": "We have no test on bands as narrow as its holes', whose masses depend strongly on the functional, and whose real carriers often hop as small polarons."}}, "run_times": {"this_property": ["r²SCAN single point with band energies, 7 runs (54 atoms, 32 k-points): from 10 s (bands at 1 k-point) to 3.0 min (bands at 320 k-points) on 16 vCPUs (AMD EPYC), summing to 9.2 min.", "BoltzTraP2, band interpolation and Boltzmann transport (54 atoms, 23 bands, 336 irreducible k-points): 9 s on 4 vCPUs (AMD EPYC).", "Together these used 2.5 vCPU-hours."]}}